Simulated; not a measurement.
{"formula": "Mn5Ir", "space_group": "Cmmm", "property": "surface energy and work function", "of": {"face": "(1 3 1)", "termination": "Mn5Ir, with Mn5Ir at 2.21 Å beneath it as cut"}, "method": {"name": "r²SCAN on a slab", "program": "dft", "known_error": "In our r²SCAN tests on four faces of Fe and Ni, work functions were 0.25 to 1.0 eV too low, and Fe's mean surface energy matched measurement; other magnets' are untested."}, "notes": ["The slab was started in the crystal's magnetic order, and no other was tried at the face.", "The surface stress is rough: in our test on one face of a metal, it went from 0.8 to 1.9 N/m with the mesh and the thickness.", "The moments are sizes, for each element's outermost atoms, however deep those lie. Each is within a sphere whose radius is about 0.4 of its atom's shortest bond, so a change in that bond at the face changes the value by that alone.", "The cut breaks 31.5 Mn–Mn (2.66 to 2.77 Å) and 15.7 Mn–Ir (2.67 to 2.72 Å) bonds per nm², for the two new faces together.", "The slab is bare and stoichiometric. A learned potential (PET-OMat) chose its cut and starting positions, from which r²SCAN relaxed it. A reconstruction may have been missed, and no other thickness was tried.", "The values leave out spin–orbit coupling.", "The remaining notes are on the crystal's structure and ground state.", "A non-collinear magnetic order, of which none was calculated, may be lower.", "r²SCAN can give a metal moments that are too large, or that the real one lacks, and can choose the wrong order.", "r²SCAN's large moments on Mn made several metals' volumes over 5% too large in our tests."], "caution": "The crystal's structure or ground state is in some doubt; see the notes after the results.", "values": {"surface_energy_J_per_m2": 1.79, "work_function_eV": 4.65, "tensile_surface_stress_averaged_over_directions_N_per_m": 0.7, "outer_atoms_move_out_from_slab_middle_A": {"Mn": {"least": 0.0, "greatest": 0.14}, "Ir": -0.14}, "moment_within_spheres_of_topmost_atoms_μB": {"Mn": 3.96}, "their_moment_within_spheres_in_the_crystal_μB": {"Mn": {"least": 3.51, "greatest": 3.82}}}, "structure": {"cell": {"a": 3.823, "b": 11.395, "c": 3.871}, "sites": [["Mn", "2a", 0, 0, 0], ["Mn", "4i", 0, 0.3381, 0], ["Mn", "4j", 0, 0.1643, 0.5], ["Ir", "2c", 0.5, 0, 0.5]], "relaxed_in": "r²SCAN", "starting_structure": "a calculated one from the Alexandria database", "slab": {"atoms": 30, "thickness_A": 11.1, "surface_cell": {"a": 5.44, "b": 7.15, "gamma": 78.6}}}, "ground_state": {"method": "r²SCAN", "program": "dft", "energy_above_hull_meV_per_atom": 12, "magnetic_order": "ferrimagnetic", "kind_of_order_is_decided_in_this_method": false}, "notes_on_the_results": {"notes": ["The remaining notes are on the crystal's structure and ground state.", "The magnetic order is undecided, since the lowest states are too close to rank with confidence."]}, "run_times": {"this_property": ["The learned potential PET-OMat, first guess at the structure, which DFT may not use (6 atoms): 12 s on 4 vCPUs (AMD EPYC).", "The learned potential PET-OMat, screening and relaxations of candidate slabs, 3 runs (at most 96 atoms): from 28 s (1 face) to 1.7 min (13 faces) on 16 vCPUs, summing to 3.1 min.", "r²SCAN relaxation in a fixed cell (30 atoms, 42 k-points, spin-polarised, cell with vacuum, 6 steps): 85 s on 16 vCPUs (AMD EPYC).", "r²SCAN single point (30 atoms, 80 k-points, spin-polarised, cell with vacuum): 75 s on 16 vCPUs (AMD EPYC).", "r²SCAN single point, 3 runs (6 atoms, spin-polarised): from 60 s (2,295 k-points) to 3.4 min (2,520 k-points) on 4 vCPUs, summing to 7.2 min.", "r²SCAN relaxation in a fixed cell, 2 runs (spin-polarised, cell with vacuum, 5 steps): 27 s (12 atoms, 100 k-points) and 1.7 min (18 atoms, 60 k-points) on 16 vCPUs.", "r²SCAN single point, 2 runs (spin-polarised, cell with vacuum): 36 s (12 atoms, 210 k-points) and 94 s (18 atoms, 135 k-points) on 16 vCPUs (Intel Xeon).", "Together these used 3.2 vCPU-hours.", "These runs were for 3 cuts of its faces together."]}}